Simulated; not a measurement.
{"formula": "Na2Ni3F8", "space_group": "C2/m", "property": "refractive index and optical absorption", "method": {"name": "r²SCAN+U by independent particles, moved to HSE06's gap, without excitons, local fields, phonons or spin–orbit coupling", "program": "dft", "known_error": "We have no test on magnets, and in our tests on 54 other crystals with direct gaps over 1.2 eV, it missed the refractive index measured below the gap by 3% on average."}, "notes": ["In a magnet one shift for all transitions is crude, and those within an ion's own shell, which colour many such crystals, are missing.", "The onsets share the error of HSE06's gap. In our tests on 44 magnetic insulators of 3d metals, HSE06 missed the measured gap, mostly an edge of absorption, by 0.7 eV on average, and was usually too wide.", "Coordinates of k are in the reciprocal axes of the conventional cell.", "The remaining notes are on the crystal's structure and ground state.", "In our tests on five chlorides and bromides, the gap in r²SCAN with a U was up to 1.5 eV too narrow. We have tested no fluoride, whose gap may be several eV too narrow.", "r²SCAN+U can choose the wrong magnetic order, or give one to a crystal that really has none."], "caution": "The crystal's structure or ground state is in some doubt; see the notes after the results.", "structure": {"cell": {"a": 11.016, "b": 6.092, "c": 5.171, "beta": 109.7}, "sites": [["Na", "4i", 0.2768, 0, 0.8438], ["Ni", "2a", 0, 0, 0], ["Ni", "4h", 0, 0.2583, 0.5], ["F", "4i", 0.1015, 0, 0.4116], ["F", "4i", 0.394, 0, 0.5647], ["F", "8j", 0.1077, 0.224, 0.8957]], "relaxed_in": "r²SCAN+U (U = 2.4 eV on Ni)", "starting_structure": "a calculated one from the Alexandria database"}, "values": {"refractive_index_at_long_wavelengths": 1.45, "electronic_permittivity": 2.1, "refractive_index_at_589_nm": 1.46, "refractive_index_at_589_nm_by_polarisation": {"perpendicular to the bc plane": 1.44, "along c": 1.46, "along b": 1.47}, "birefringence_at_long_wavelengths": 0.023, "birefringence_at_589_nm": 0.024, "abbe_number": 73, "onset_of_direct_absorption_at_1_per_μm_eV": 6.38, "onset_above_band_gap_eV": 0.22, "onset_of_direct_absorption_at_10_per_μm_eV": 8.1, "direct_absorption_at_589_nm_per_μm": 0, "efficiency_of_an_ideal_solar_cell_0.5_μm_thick_by_direct_absorption_percent": 0.0}, "ground_state": {"method": "r²SCAN+U", "program": "dft", "energy_above_hull_meV_per_atom": 26, "magnetic_order": "ferromagnetic", "kind_of_order_is_decided_in_this_method": false}, "notes_on_the_results": {"notes": ["Every transition is moved up by 1.10 eV, which makes the least direct gap 6.19 eV, as in HSE06. The band gap in HSE06 is 6.16 eV, and without phonons nothing is absorbed between the two.", "The transition across r²SCAN+U's least direct gap, at a point near k = (0.17, 0, −0.44), is forbidden or nearly so: its Kane energy 2|p|²/m is under 0.01 eV. The first transition at that point whose mean Kane energy is 1 eV or more lies 2.64 eV higher.", "The polarisations' onsets lie close together: their spread, from where one reaches 1 per μm to where all do, is 0.06 eV.", "Up to 13 eV, the mean ε₂, smoothed by 0.1 eV, has peaks of 0.26 at 6.9 eV, 1.9 at 9.2 eV and 1.4 at 10.2 eV.", "The remaining notes are on the crystal's structure and ground state.", "The magnetic order is undecided, since the lowest states are too close to rank with confidence."]}, "run_times": {"this_property": ["HSE06 single point with band energies (13 atoms, 32 k-points, bands at 5 k-points, spin-polarised): 25 s on 16 vCPUs (Intel Xeon).", "r²SCAN+U single point with independent-particle optics (13 atoms, 216 k-points, 119 bands, k·p interpolation between the k-points, spin-polarised): 54 s on 16 vCPUs (Intel Xeon).", "r²SCAN+U single point with independent-particle optics (13 atoms, 216 k-points, 1 k-point for the optics, 39 empty bands, spin-polarised): 33 s on 16 vCPUs (Intel Xeon).", "Together these used 30 vCPU-minutes."]}}